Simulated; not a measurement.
{"material": "GaN with Ca on 16.7% of the cation sites and Si on 16.7% of the cation sites, as a (0001) film at 0% biaxial strain", "wanted": "its permittivity, stiffness and piezoelectric constants", "series": ["GaN with 8 X on cation sites and 8 Si on cation sites, in a cell of 48 formula units, as a film at 0% strain: the element X changes", "GaN with 8 Ca on cation sites and 8 X on cation sites, in a cell of 48 formula units, as a film at 0% strain: the element X changes", "GaN with n Ca on cation sites and n Si on cation sites, in a cell of 48 formula units, as a film at 0% strain: the number n changes", "GaN with 8 Ca on cation sites and 8 Si on cation sites, in a cell of 48 formula units, as a film: the strain changes"], "method": "Plane-wave PAW DFT in our DFT code, at 0 K, in a neutral periodic cell of 48 formula units, Ga32Ca8Si8N48, with a smooth cutoff centred at 570 eV (510 in HSE06). Structures were searched with the learned potential PET-MAD, and relaxed on the forces of r²SCAN+rVV10. The cations are in one fixed quasi-random arrangement. The film is a bulk cell with no surfaces, whose plane is held at this strain from the same composition's stress-free wurtzite phase (positive is tensile). Its height is free. Values in r²SCAN, PBEsol and LDA are each relaxed again in that functional, on its own lattice. Gaps are between the last filled and the first empty level on four k-points that include Γ, after a search for lower electronic states, and HSE06's are on the r²SCAN+rVV10 structures. Optical permittivities and Born charges are by perturbation theory, on k-points that our DFT code refines. The ions' harmonic response, the stiffness and the Berry phases are by finite differences on a shifted 2×2×2 k-mesh.", "definitions": "Permittivities are relative and at fixed strain, stiffnesses are at fixed field, and piezoelectric constants are the proper ones. All are those of one domain, with no part from moving walls, hopping defects or a change of phase. Axis 3 is c, from a cation to the anion that it bonds along c, and the tensors are averaged about it. d33f = e33/C33 and e31f = e31 − e33·C13/C33 are a clamped film's, kt² = e33²/(e33² + ε₀·ε33·C33), and the sound speed is the longitudinal one at open circuit. Stiffnesses are the slopes of the stress in the strained state, and C13 is that of σ3. The effective polar frequency is that at which one vibration with all the Born charges' strength would give the ions' part of the permittivity. The shifts are means along axis 3, for a field or a strain along it, and linearity is tested only there. Coordinations are Hoppe's effective ones.", "known_errors": ["Mean errors of r²SCAN+rVV10 against measurements at room temperature, with marks that were set beforehand: undoped wurtzites' stiffness, 5% on 15 values (mark 10%); undoped wurtzites' piezoelectric constants, 17% on 6 values (mark 20%); undoped wurtzites' static permittivity, 8% on 5 values (mark 15%); d33 in wurtzite alloys other than AlScN, 57% on 4 values (mark 30%), which misses; their gain in d33, 37% on 6 changes with doping (mark 50%); wurtzites' optical permittivity, 12% on 11 values (mark 10%) and 37% on 5 changes with doping (mark 50%), which misses.", "For GaN alone, the sizes were off by these amounts: static permittivity +0 to +1% (2 values); stiffness −2 to +5% (5 values); optical permittivity +1% (1 value).", "Most alloys' measured values are films' or resonators', and laboratories differ by up to about half, so that error may not all be the method's. Strained films, GaN's piezoelectric constants and hosts other than AlN, GaN and ZnO weren't checked against measurements.", "Against denser k-meshes, in three alloys, the semilocal permittivities, stiffnesses and e33 moved by 0.2% at most, and the shears' e by under 2%.", "In 8 polar cells VASP, along our DFT code's patterns of shifts, differed on average by 12.6% in the ions' part of ε33, 1.2% in e33 and 0.3% in C33.", "In 12 nitride alloys, the standard deviation between two or three quasi-random arrangements was 0 to 8% in e33, 1 to 12% in d33f and 0 to 5% in ε33."], "phases": {"wurtzite": {"static_permittivity_33": {"r²SCAN+rVV10": 11.9, "r²SCAN": 12.22, "PBEsol": 12.59, "LDA": 12.0}, "static_permittivity_11": {"r²SCAN+rVV10": 10.68, "r²SCAN": 10.79, "PBEsol": 11.31, "LDA": 10.9}, "optical_permittivity_33": {"r²SCAN+rVV10": 5.43, "r²SCAN": 5.41, "PBEsol": 5.93, "LDA": 5.78}, "optical_permittivity_11": {"r²SCAN+rVV10": 5.34, "r²SCAN": 5.32, "PBEsol": 5.82, "LDA": 5.68}, "e33_C_per_m2": {"r²SCAN+rVV10": 0.74, "r²SCAN": 0.59, "PBEsol": 0.76, "LDA": 0.9}, "e31_C_per_m2": {"r²SCAN+rVV10": -0.47, "r²SCAN": -0.45, "PBEsol": -0.46, "LDA": -0.49}, "e15_C_per_m2": {"r²SCAN+rVV10": -0.32, "r²SCAN": -0.29, "PBEsol": -0.31, "LDA": -0.34}, "d33f_pm_per_V": {"r²SCAN+rVV10": 2.56, "r²SCAN": 2.07, "PBEsol": 2.8, "LDA": 3.06}, "e31f_C_per_m2": {"r²SCAN+rVV10": -0.72, "r²SCAN": -0.65, "PBEsol": -0.73, "LDA": -0.81}, "thickness_coupling_kt2_percent": {"r²SCAN+rVV10": 1.8, "r²SCAN": 1.1, "PBEsol": 1.9, "LDA": 2.5}, "C33_GPa": {"r²SCAN+rVV10": 289, "r²SCAN": 282, "PBEsol": 273, "LDA": 293}, "C11_GPa": {"r²SCAN+rVV10": 282, "r²SCAN": 279, "PBEsol": 267, "LDA": 285}, "C12_GPa": {"r²SCAN+rVV10": 125, "r²SCAN": 120, "PBEsol": 118, "LDA": 128}, "C13_GPa": {"r²SCAN+rVV10": 100, "r²SCAN": 96, "PBEsol": 96, "LDA": 105}, "C44_GPa": {"r²SCAN+rVV10": 76, "r²SCAN": 77, "PBEsol": 72, "LDA": 76}, "sound_speed_along_c_km_per_s": {"r²SCAN+rVV10": 7.62, "r²SCAN": 7.53, "PBEsol": 7.42, "LDA": 7.61}, "gap_eV": {"r²SCAN+rVV10": 1.79, "r²SCAN": 1.78, "PBEsol": 1.37, "LDA": 1.58, "HSE06": 2.65}, "lattice_constants_A": {"r²SCAN+rVV10": [3.233, 5.205], "r²SCAN": [3.241, 5.217], "PBEsol": [3.238, 5.211], "LDA": [3.207, 5.162]}, "what_explains_them_in_r²SCAN+rVV10": {"c_over_a": 1.61, "mean_u": 0.3803, "least_and_most_buckling_of_a_column_A": [0.26, 0.82], "volume_per_cation_site_A3": 23.56, "density_g_per_cm3": 5.064, "by_element": {"Ga": {"coordination": 3.8, "bond_A": 1.945, "bader_charge_e": 1.64, "born_charge_11_33_e": [2.68, 2.77], "shift_against_N_pm_per_MV_per_cm": 0.31, "shift_against_N_pm_per_percent_of_strain": 0.56}, "Ca": {"coordination": 4.0, "bond_A": 2.258, "bader_charge_e": 1.45, "born_charge_11_33_e": [2.21, 2.28], "shift_against_N_pm_per_MV_per_cm": 0.38, "shift_against_N_pm_per_percent_of_strain": 2.34}, "Si": {"coordination": 3.8, "bond_A": 1.774, "bader_charge_e": 3.12, "born_charge_11_33_e": [3.17, 3.23], "shift_against_N_pm_per_MV_per_cm": 0.2, "shift_against_N_pm_per_percent_of_strain": 0.46}, "N": {"coordination": 3.3, "bond_A": 1.905, "bader_charge_e": -1.86, "born_charge_11_33_e": [-2.68, -2.76]}}, "mean_stress_in_the_plane_GPa": 0.0, "effective_polar_frequency_11_33_per_cm": [512, 479], "ions'_part_of_the_permittivity_33": {"linear": 6.46, "between fields of ±1 MV/cm": 6.47}, "with_the_ions_clamped": {"e33_C_per_m2": -0.74, "C33_GPa": 412}, "ions'_part_of_e33_C_per_m2": {"linear": 1.48, "between strains of ±0.5%": 1.47}}, "second_code": {"method": "VASP 6.6.1, in r²SCAN+rVV10 at 600 eV on a shifted 2×2×2 k-mesh, from its own forces, stresses and Berry phases at our DFT code's structure, with the ions free only along our DFT code's patterns of shifts", "no_result": "VASP's electrons didn't converge."}}}, "changes": {"from": "GaN with Ca on 16.7% of the cation sites and Si on 16.7% of the cation sites, stress-free", "the wurtzite phase's static permittivity along c": {"r²SCAN+rVV10": 0.01, "r²SCAN": -0.01, "PBEsol": 0.0, "LDA": -0.01, "methods_agree_on_the_sign": "too close to tell"}, "the wurtzite phase's e33, in C/m²": {"r²SCAN+rVV10": 0.0, "r²SCAN": 0.01, "PBEsol": 0.0, "LDA": 0.0, "methods_agree_on_the_sign": "too close to tell"}, "the wurtzite phase's d33 with its plane clamped, in pm/V": {"r²SCAN+rVV10": 0.0, "r²SCAN": 0.01, "PBEsol": 0.0, "LDA": 0.0, "methods_agree_on_the_sign": "too close to tell"}, "the wurtzite phase's thickness coupling kt², in %": {"r²SCAN+rVV10": 0.0, "r²SCAN": 0.0, "PBEsol": 0.0, "LDA": 0.0, "methods_agree_on_the_sign": "too close to tell"}, "the wurtzite phase's C33, in GPa": {"r²SCAN+rVV10": 0, "r²SCAN": 0, "PBEsol": 0, "LDA": 0, "methods_agree_on_the_sign": "too close to tell"}}, "r²SCAN+rVV10_structure_of_the_wurtzite_phase": {"cell_A": [[9.7, 0.0, 0.0], [0.0, 11.2, 0.0], [0.0, 0.0, 10.41]], "fractional_positions": {"Ga": "0.9968 0.9957 0.9998; 0.1756 0.2460 0.0009; 0.0032 0.1572 0.2492; 0.0006 0.9961 0.5002; 0.1682 0.2572 0.5013; 0.0009 0.1687 0.7491; 0.1659 0.4214 0.7398; 0.9867 0.6646 0.2496; 0.1641 0.9102 0.2486; 0.0023 0.4999 0.5025; 0.0004 0.6637 0.7467; 0.1537 0.9048 0.7494; 0.3358 0.1598 0.2507; 0.4992 0.4214 0.2542; 0.5016 0.2578 0.4976; 0.3281 0.5021 0.0154; 0.4967 0.7325 0.0036; 0.5093 0.9163 0.2558; 0.5165 0.7519 0.4965; 0.5114 0.9049 0.7527; 0.8409 0.2574 0.9981; 0.6698 0.1698 0.2534; 0.6686 0.0046 0.5046; 0.8382 0.2480 0.4984; 0.6682 0.1791 0.7461; 0.8411 0.4165 0.7458; 0.6702 0.4948 0.0072; 0.8261 0.9160 0.2598; 0.6696 0.4996 0.4973; 0.8340 0.7526 0.5073; 0.6749 0.6626 0.7453; 0.8364 0.9271 0.7474", "Ca": "0.1598 0.4065 0.2406; 0.3258 0.9896 0.9864; 0.3299 0.9940 0.4956; 0.3383 0.1632 0.7434; 0.5062 0.4294 0.7610; 0.3338 0.6926 0.7506; 0.6541 0.0199 0.9900; 0.8252 0.7549 0.9841", "Si": "0.0003 0.4977 0.0001; 0.1640 0.7328 0.0058; 0.1481 0.7456 0.4926; 0.5018 0.2664 0.0116; 0.3346 0.6621 0.2546; 0.3228 0.5015 0.5026; 0.8320 0.4200 0.2472; 0.6685 0.6636 0.2593", "N": "0.9946 0.9896 0.1898; 0.1675 0.2175 0.1803; 0.0041 0.1644 0.4362; 0.1737 0.4280 0.4522; 0.0058 0.0052 0.6851; 0.1476 0.2624 0.6844; 0.0076 0.1667 0.9391; 0.1544 0.4199 0.9594; 0.9641 0.5045 0.1708; 0.1735 0.7336 0.1846; 0.0017 0.6642 0.4369; 0.1411 0.8861 0.4295; 0.0001 0.5023 0.6885; 0.1365 0.7527 0.6560; 0.0277 0.6427 0.9451; 0.1367 0.8725 0.9423; 0.3363 0.9881 0.2147; 0.5057 0.2549 0.1874; 0.3345 0.1908 0.4331; 0.4852 0.4364 0.4426; 0.3301 0.9641 0.7179; 0.5204 0.2544 0.6720; 0.3592 0.1947 0.9578; 0.4952 0.4174 0.9844; 0.3467 0.5190 0.2016; 0.5029 0.7296 0.2085; 0.3106 0.6628 0.4305; 0.5255 0.9067 0.4356; 0.3177 0.5066 0.6653; 0.5334 0.7513 0.6714; 0.3167 0.6643 0.9679; 0.5088 0.8811 0.9343; 0.6704 0.0050 0.2053; 0.8360 0.2694 0.1912; 0.6709 0.1732 0.4372; 0.8403 0.4171 0.4184; 0.6672 0.0084 0.6936; 0.8390 0.2526 0.6867; 0.6578 0.2189 0.9375; 0.8513 0.4269 0.9399; 0.6793 0.5060 0.2055; 0.8121 0.7442 0.2092; 0.6734 0.6612 0.4271; 0.8339 0.9169 0.4481; 0.6986 0.5081 0.6734; 0.8390 0.7539 0.6984; 0.6402 0.6399 0.9273; 0.8415 0.9398 0.9240"}}, "run_times": ["one phase's search with PET-MAD, and its r²SCAN+rVV10 relaxations in our DFT code, 2 runs (96 atoms): 204 to 275 s each on 8 vCPUs (AMD EPYC).", "one phase's r²SCAN+rVV10 relaxations in our DFT code as a clamped film, with starts and steps from PET-MAD (96 atoms): 154 s on 8 vCPUs (Intel Xeon).", "r²SCAN+rVV10 relaxations and responses to fields and strains, for 1 phase, in our DFT code (96 atoms): 4,583 s on 16 vCPUs (Intel Xeon 6975P-C).", "the phases relaxed again in r²SCAN, in our DFT code, with steps from PET-MAD (96 atoms): 181 s on 8 vCPUs (Intel Xeon).", "r²SCAN relaxations and responses to fields and strains, for 1 phase, in our DFT code (96 atoms): 78 s on one H100.", "the phases relaxed again in PBEsol, in our DFT code, with steps from PET-MAD (96 atoms): 193 s on 8 vCPUs (Intel Xeon).", "PBEsol relaxations and responses to fields and strains, for 1 phase, in our DFT code (96 atoms): 71 s on one H100.", "the phases relaxed again in LDA, in our DFT code, with steps from PET-MAD (96 atoms): 240 s on 8 vCPUs (Intel Xeon).", "LDA relaxations and responses to fields and strains, for 1 phase, in our DFT code (96 atoms): 59 s on one H100.", "HSE06 single points in our DFT code, with a search for lower electronic states (96 atoms): 12 s on one H100."]}